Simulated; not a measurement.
{"formula": "CdSe", "space_group": "P6_3mc", "property": "Seebeck coefficient against doping and temperature", "of": {"carriers": "holes"}, "method": {"name": "Boltzmann equation at a constant relaxation time, on HSE06's bands with spin–orbit coupling, as our own script fitted them to its levels and r²SCAN's", "program": "The DFT code and BoltzTraP2 26.3.1", "known_error": "In our only tests with gaps over 1 eV in r²SCAN, on three oxides and TiCoSb, whose gaps reach 2.2 eV, it fell short of all 14 measured coefficients, typically by a third."}, "notes": ["BoltzTraP2 interpolated the bands from 77 k-points that symmetry leaves distinct, and misses further points near the edges by about 1 meV.", "Each mass is that of one parabolic band with as many holes and the same conductivity or Seebeck coefficient.", "The values without an axis are for grains of all orientations side by side.", "While one sign of carrier conducts, the coefficient depends on how the relaxation time changes with energy, and not on its length. The second set of values has scattering in proportion to the density of states, which in doped crystals missed measurements by more, nearly always falling short, and sometimes had the wrong sign.", "Doping only moves the Fermi level in the static crystal's bands, which is crude at 10²¹ per cm³. Phonon drag and polarons are left out, and whether the crystal can be so doped or so heated isn't calculated."], "caution": "Some of these results are doubtful; see the notes after them.", "values": {"net_doping_per_cm3": [1e+18, 1e+19, 1e+20, 1e+21], "seebeck_coefficient_microvolt_per_K": {"300 K": [506, 312, 138, 40], "600 K": [603, 406, 216, 81], "900 K": [664, 466, 273, 119]}, "seebeck_coefficient_with_scattering_by_density_of_states_microvolt_per_K": {"300 K": [419, 235, 96, 14], "600 K": [536, 341, 160, 34], "900 K": [592, 397, 207, 58]}, "seebeck_coefficient_by_axis_microvolt_per_K": {"a": {"300 K": [498, 305, 136, 40], "600 K": [600, 403, 215, 81], "900 K": [662, 464, 272, 119]}, "c": {"300 K": [526, 329, 142, 41], "600 K": [609, 411, 219, 82], "900 K": [666, 469, 275, 120]}}, "conductivity_over_relaxation_time_1e18_per_ohm_m_s": {"300 K": [0.032, 0.31, 3.1, 25], "600 K": [0.03, 0.3, 2.9, 25], "900 K": [0.028, 0.28, 2.7, 24]}, "conductivity_over_relaxation_time_by_axis_1e18_per_ohm_m_s": {"a": {"300 K": [0.034, 0.33, 3.1, 25], "600 K": [0.03, 0.3, 2.9, 25], "900 K": [0.028, 0.28, 2.8, 25]}, "c": {"300 K": [0.027, 0.28, 3.0, 25], "600 K": [0.028, 0.28, 2.8, 24], "900 K": [0.027, 0.27, 2.7, 24]}}, "undoped_seebeck_coefficient_microvolt_per_K": {"900 K": -628}, "undoped_seebeck_coefficient_with_scattering_by_density_of_states_microvolt_per_K": {"900 K": -807}, "undoped_seebeck_coefficient_by_axis_microvolt_per_K": {"a": {"900 K": -618}, "c": {"900 K": -647}}, "undoped_conductivity_over_relaxation_time_1e18_per_ohm_m_s": {"900 K": 0.0006}, "undoped_conductivity_over_relaxation_time_by_axis_1e18_per_ohm_m_s": {"a": {"900 K": 0.00058}, "c": {"900 K": 0.00062}}, "undoped_carriers_of_each_sign_per_cm3": {"900 K": 2600000000000000.0}, "fermi_level_below_the_valence_band_top_eV": {"300 K": [-0.08, -0.02, 0.07, 0.29], "600 K": [-0.22, -0.1, 0.03, 0.28], "900 K": [-0.39, -0.21, -0.02, 0.26]}, "conductivity_mass_in_electron_masses": {"300 K": [0.89, 0.9, 0.92, 1.1], "600 K": [0.95, 0.95, 0.97, 1.1], "900 K": [1.0, 1.0, 1.0, 1.2]}, "seebeck_mass_in_electron_masses": {"300 K": [1.1, 1.1, 1.2, 1.3], "600 K": [1.2, 1.2, 1.2, 1.4], "900 K": [1.2, 1.2, 1.3, 1.5]}, "highest_power_factor_over_relaxation_time_1e10_W_per_m_K2_s": {"300 K": 5.8, "600 K": 16, "900 K": 35}, "doping_at_that_power_factor_per_cm3": {"300 K": 1e+20, "600 K": 1e+21, "900 K": 1e+21}, "seebeck_coefficient_at_that_power_factor_microvolt_per_K": {"300 K": 138, "600 K": 81, "900 K": 119}, "with_a_coefficient_of_at_least_100_microvolt_per_K": {"highest_power_factor_over_relaxation_time_1e10_W_per_m_K2_s": {"600 K": 16}, "doping_at_that_power_factor_per_cm3": {"600 K": 4e+20}, "seebeck_coefficient_at_that_power_factor_microvolt_per_K": {"600 K": 126}}, "gap_of_these_bands_eV": 1.45}, "structure": {"cell": {"a": 4.317, "c": 7.041}, "sites": [["Cd", "2b", "1/3", "2/3", 0], ["Se", "2b", "1/3", "2/3", 0.3759]], "relaxed_in": "r²SCAN+rVV10", "starting_structure": "a measured one from the Crystallography Open Database"}, "ground_state": {"method": "r²SCAN+rVV10", "program": "dft", "energy_above_hull_meV_per_atom": 0, "magnetic_order": "none"}, "notes_on_the_results": {"notes": ["The bands are r²SCAN's, corrected by a fit to HSE06's own levels at 40 k-points. Near the edges the fit misses a point that is left out of it by about 1 meV, on average.", "The bands have a gap of 1.45 eV, against a gap of 1.03 eV in r²SCAN with spin–orbit coupling.", "Within 0.3 eV of their top, the valence bands have maxima at Γ (one valley) and at Γ (one valley, 0.03 eV lower).", "The undoped values hang on the gap, and the coefficient above all on the assumption that electrons and holes have the same relaxation time. At 900 K they hold only for a perfect crystal, since a real one's defects can outnumber so few carriers. At 900 K the coefficient can be tens of μV/K off, since the sums count no state over 18 kT from the Fermi level. At 300 and 600 K the gap is too wide for the sums to give them.", "The highest power factor is sought among the dopings of 10¹⁷ to 10²¹ per cm³ that give the coefficient the carriers' own sign, and leave the Fermi level within 0.5 eV of the gap. At 600 and 900 K it is still rising at one of those limits. At 600 K its coefficient is under 100 μV/K in size, so the carriers' own conduction of heat would leave a poor thermoelectric.", "The remaining notes are on the crystal's structure and ground state.", "At its size, the gap in r²SCAN+rVV10 is typically 20 to 40% too narrow, by our tests, and can be under half the real one."]}, "run_times": {"this_property": ["r²SCAN single point, 2 runs (4 atoms): 3 s (108 k-points) and 7 s (486 k-points) on 4 vCPUs (Intel Xeon).", "r²SCAN single point with band energies, 2 runs (4 atoms, 108 k-points): 3 s (bands at 3 k-points) and 8 s (bands at 64 k-points) on 4 vCPUs (Intel Xeon).", "r²SCAN+SOC single point with band energies, 5 runs (4 atoms, 108 k-points): from 19 s (bands at 3 k-points) to 62 s (bands at 36 k-points) on 4 vCPUs, summing to 3.4 min.", "Gaussian-process model of a hybrid's correction to the bands, 3 runs: 2 s each on 4 vCPUs (AMD EPYC), summing to 6 s.", "HSE06+SOC single point with band energies, 2 runs (4 atoms, 75 k-points, light settings): 1.8 min (bands at 12 k-points) and 2.5 min (bands at 18 k-points) on 16 vCPUs (AMD EPYC).", "BoltzTraP2, band interpolation and Boltzmann transport (4 atoms, 12 bands, 77 irreducible k-points): 10 s on 4 vCPUs (AMD EPYC).", "BoltzTraP2, band interpolation and search for valleys (4 atoms, 12 bands, 77 irreducible k-points): 5 s on 4 vCPUs (AMD EPYC).", "Together these used 84 vCPU-minutes."]}}